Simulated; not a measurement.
{"formula": "Ca2RuPt3Si4", "space_group": "P-4m2", "property": "plasma frequency and Fermi velocity", "method": {"name": "r²SCAN", "program": "The DFT code and BoltzTraP2 26.3.1", "known_error": "In our tests on 28 metals, its plasma frequencies missed the measured ones by 13% in the median and were mostly too high, most of all in the magnets Fe and FeSn, at 1.7 and 2.6 times the measured."}, "notes": ["BoltzTraP2 interpolated the bands from 126 irreducible k-points. The sums over the Fermi surface are at 300 K, without spin–orbit coupling. The plasma frequency is Drude's, unscreened. All electrons are taken to have one mean free path λ, which isn't calculated. Correlations that make electrons heavier are left out."], "structure": {"cell": {"a": 4.132, "c": 10.014}, "sites": [["Ca", "2g", 0, 0.5, 0.2512], ["Ru", "1a", 0, 0, 0], ["Pt", "1b", 0.5, 0.5, 0], ["Pt", "2g", 0, 0.5, 0.6286], ["Si", "1c", 0.5, 0.5, 0.5], ["Si", "1d", 0, 0, 0.5], ["Si", "2g", 0, 0.5, 0.8741]], "relaxed_in": "r²SCAN", "starting_structure": "a calculated one from the Alexandria database"}, "values": {"plasma_frequency_eV": 4.18, "rms_fermi_velocity_1e5_m_per_s": 5.34, "resistivity_times_mean_free_path_1e-16_ohm_m2": 16.2, "lowest_plasma_frequency_eV": 3.15, "highest_plasma_frequency_eV": 4.62, "resistivity_times_mean_free_path_along_best_axis_1e-16_ohm_m2": 13.3, "resistivity_times_mean_free_path_along_worst_axis_1e-16_ohm_m2": 28.8}, "ground_state": {"method": "r²SCAN", "program": "dft", "energy_above_hull_meV_per_atom": 0, "magnetic_order": "none"}, "notes_on_the_results": {"notes": ["The plasma frequency is 4.62 eV in the ab plane and 3.15 along c, with a root mean square of 4.18. On their own k-mesh, these sums have 0.40 states per eV and atom at the Fermi level.", "The resistivity times λ is 13.3 × 10⁻¹⁶ Ω m² in the ab plane and 28.8 along c, with a harmonic mean of 16.2."]}, "run_times": {"this_property": ["r²SCAN single point with band energies (10 atoms, 256 k-points, bands at 56 k-points): 27 s on 4 vCPUs (AMD EPYC).", "r²SCAN single point with band energies, 2 runs (10 atoms, 256 k-points): 11 s (bands at 126 k-points) and 18 s (bands at 320 k-points) on 16 vCPUs (AMD EPYC).", "BoltzTraP2, band interpolation and Boltzmann transport, 2 runs (10 atoms, 7 bands): 7 s (56 irreducible k-points) and 10 s (126 irreducible k-points) on 4 vCPUs (Intel Xeon).", "Together these used 11 vCPU-minutes."]}}